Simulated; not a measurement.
{"formula": "HfH2Se", "space_group": "R3m", "property": "relaxed structure and formation energy", "method": {"name": "r²SCAN", "program": "dft", "known_error": "On compounds other than oxides and halides in our tests, it missed measured formation enthalpies by 0.06 eV per atom and volumes by 1.6% on average. Its competing phases and elements may have used any of our builds. Put on one zero, their energies agreed within 0.13 meV per atom in nine of ten, but about one magnetic run in fifty ended in another state."}, "notes": ["A learned potential took the relaxation's first steps, and DFT finished it. No distortion of lower symmetry was looked for, except any that an order of spins or orbitals brings, so the crystal may be unstable against one.", "The values with spin–orbit coupling rest on a further run, with no atom moved. All the others leave it out.", "The hull is built from a list of measured and predicted phases of these elements, in the same method. Most of those were relaxed by a learned potential and then loosely by DFT, which in a few left the potential's cell as it was.", "In our tests the cohesive energies of 22 transition metals missed by 0.4 eV per atom on average, and a compound carries its elements' errors in proportion.", "The formation energy leaves out zero-point energy, which matters with so much hydrogen.", "A label such as H1 counts that element's sites, in the structure's order.", "The formation energy is relative to hcp Hf, H₂ molecules and trigonal Se.", "Our list of phases has no other structure of this formula, so none was compared.", "With spin–orbit coupling a gap in r²SCAN is usually too narrow, so it needn't be nearer the real one than the gap without."], "structure": {"cell": {"a": 3.474, "c": 13.732}, "sites": [["Hf", "3a", 0, 0, 0], ["H", "3a", 0, 0, 0.3126], ["H", "3a", 0, 0, 0.6118], ["Se", "3a", 0, 0, 0.7974]], "relaxed_in": "r²SCAN", "before_relaxation": {"source": "a calculated one from the Open Quantum Materials Database", "space_group": "R3m", "cell": {"a": 3.461, "c": 13.704}, "sites": [["Hf", "3a", 0, 0, 0], ["H", "3a", 0, 0, 0.3116], ["H", "3a", 0, 0, 0.6111], ["Se", "3a", 0, 0, 0.7978]]}}, "values": {"formation_energy_eV_per_atom": -0.87, "energy_above_hull_meV_per_atom": 0, "cohesive_energy_eV_per_atom": 4.26, "band_gap_eV": 0.82, "gap_is_direct": false, "least_direct_gap_eV": 0.97, "density_g_per_cm3": 9.0, "volume_Å3_per_atom": 11.96, "magnetic_order": "none", "formation_energy_with_spin_orbit_eV_per_atom": -0.867, "band_gap_with_spin_orbit_eV": 0.69, "least_direct_gap_with_spin_orbit_eV": 0.89, "dimensions_of_bonding": 3, "is_polar": true, "nearest_neighbours_Å": {"Hf–H": 2.03, "H–H": 2.06, "H–Se": 2.55}, "neighbours": {"Hf": "6 H (3 at 2.03 and 3 at 2.14 Å) and 4 Se (3 at 2.69 and 1 at 2.78 Å)", "H1": "3 Hf at 2.03 Å", "H2": "3 H at 2.06 Å and 3 Hf at 2.14 Å", "Se": "1 H at 2.55 Å and 4 Hf (3 at 2.69 and 1 at 2.78 Å)"}, "shortest_distances_of_other_pairs_Å": {"Hf–Hf": 3.47}, "lowest_mixture_of_other_formulas": [{"formula": "Hf7H16", "space_group": "Fm-3m", "share_of_atoms": 0.411, "formation_energy_eV_per_atom": -0.492, "structure_is_from": "our own calculations"}, {"formula": "HfSe2", "space_group": "P-3m1", "share_of_atoms": 0.375, "formation_energy_eV_per_atom": -1.554, "structure_is_from": "the Materials Project"}, {"formula": "H2", "share_of_atoms": 0.214}], "energy_above_that_mixture_meV_per_atom": -85}, "notes_on_the_results": {"notes": ["Through its 6 H and 4 Se, Hf shares faces with 6 Hf, and corners with 6 Hf.", "The relaxed crystal is itself among the listed phases, one from OQMD.", "No moments survive from a start with parallel spins.", "The band gap is indirect, from a point near k = (0.03, 0.01, 1.47) to a point near k = (0.12, 0.12, 1.5). The least direct gap lies at Γ. Here k is in the reciprocal axes of the conventional cell.", "At its size, the gap in r²SCAN is typically 20 to 40% too narrow, by our tests, and can be under half the real one."]}, "run_times": {"relaxation_and_ground_state": ["The learned potential PET-MAD, first guess at the structure, which DFT may not use (4 atoms): 10 s on 4 vCPUs (Intel Xeon).", "r²SCAN single point, 3 runs (4 atoms): from 3 s (245 k-points) to 5 s (864 k-points) on 4 vCPUs (AMD EPYC), summing to 13 s.", "r²SCAN relaxation (4 atoms, 500 k-points, 7 steps): 11 s on 4 vCPUs (AMD EPYC).", "r²SCAN single point with band energies, 4 runs (4 atoms, 500 k-points): from 4 s (bands at 26 k-points) to 9 s (bands at 265 k-points) on 4 vCPUs (AMD EPYC), summing to 21 s.", "r²SCAN+SOC single point with band energies, 2 runs (4 atoms, 245 k-points): 6 s (bands at 11 k-points) and 8 s (with a search for the band edges over many further k-points) on 4 vCPUs (AMD EPYC).", "Together these used 4.6 vCPU-minutes."]}}